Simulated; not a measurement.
{"material": "amorphous Si₅₀B₃₅P₁₅ oxide", "nominal_atomic_percent": {"B": 12.07, "O": 65.52, "P": 5.17, "Si": 17.24}, "how_its_cells_were_made": "The learned potential PET-MAD-S 1.6 cooled 6 melts of about 100 atoms (starting temperature 4200 to 4500 K) at 120 K/ps, with its pressure corrected to DFT's, to 45% of their starting temperature, and then to 300 K in a few ps. VASP, in r²SCAN+rVV10 without spin, then relaxed each glass's atoms and volume at 0 K. Springs kept the hot anions from pairing. So fast a quench leaves more disorder than a real glass has, and the composition may really crystallise or unmix.", "cell": "Number 5 of 6. One cell's values scatter about the glass's.", "atoms_in_the_cell": {"B": 11, "O": 63, "P": 5, "Si": 17}, "structure": {"method": "A learned potential's quench, last relaxed in r²SCAN+rVV10 by our DFT code.", "cubic_cell_side_angstrom": 11.041, "positions_angstrom": {"B": [[4.85, 0.68, 7.82], [4.47, 1.74, 9.9], [6.73, 9.51, 4.66], [5.08, 10.76, 0.38], [4.86, 10.77, 5.67], [7.47, 5.29, 2.5], [6.5, 2.91, 2.01], [0.6, 8.29, 3.36], [8.49, 1.32, 6.07], [10.67, 2.04, 1.44], [6.53, 4.27, 8.38]], "O": [[2.81, 4.23, 1.11], [1.22, 5.31, 7.65], [8.28, 0.17, 1.46], [0.53, 3.05, 1.54], [7.1, 6.03, 1.41], [6.84, 10.08, 3.43], [5.63, 3.27, 4.93], [7.88, 4.27, 5.54], [9.16, 8.93, 7.42], [4.86, 0.77, 4.77], [2.94, 7.29, 7.38], [6.56, 5.44, 9.05], [5.89, 5.8, 5.15], [3.0, 1.75, 1.18], [2.7, 6.1, 9.68], [9.4, 6.81, 0.47], [6.93, 7.68, 7.64], [0.09, 6.48, 9.6], [10.96, 7.14, 3.68], [0.88, 0.7, 4.63], [1.26, 4.9, 3.24], [4.43, 8.43, 2.96], [7.75, 8.8, 5.21], [9.65, 0.98, 5.4], [7.0, 3.12, 8.94], [7.34, 1.33, 5.35], [0.68, 5.85, 1.01], [0.11, 10.35, 6.47], [0.01, 9.51, 3.39], [2.07, 10.81, 2.52], [0.14, 9.62, 8.99], [7.09, 2.53, 0.78], [8.3, 5.9, 3.45], [8.55, 1.57, 7.4], [5.64, 9.67, 5.48], [4.08, 1.48, 8.64], [6.14, 10.07, 0.78], [8.03, 0.96, 9.93], [5.17, 0.85, 10.65], [1.09, 4.1, 10.21], [1.58, 6.24, 5.28], [6.21, 0.7, 7.97], [9.67, 2.15, 0.55], [4.98, 3.34, 1.75], [0.43, 7.83, 6.98], [4.12, 2.98, 10.42], [3.85, 10.32, 0.77], [4.25, 10.97, 6.89], [0.56, 1.81, 6.91], [7.99, 8.57, 1.64], [10.37, 5.07, 4.87], [4.87, 7.54, 9.2], [8.79, 6.66, 6.07], [7.21, 7.61, 10.31], [6.37, 1.78, 2.89], [1.49, 10.83, 10.93], [2.56, 8.75, 9.6], [7.13, 4.01, 2.68], [0.52, 8.41, 0.27], [1.94, 8.09, 2.99], [5.95, 4.18, 7.13], [2.89, 9.39, 4.92], [10.8, 0.93, 2.24]], "P": [[3.79, 3.08, 0.91], [0.08, 0.8, 5.99], [3.2, 8.72, 3.66], [6.29, 4.48, 5.63], [0.57, 5.75, 4.19]], "Si": [[8.1, 8.03, 6.58], [1.54, 6.68, 6.84], [7.88, 7.27, 0.7], [6.08, 1.76, 4.44], [1.19, 9.4, 10.19], [6.4, 7.06, 9.03], [8.21, 1.44, 0.44], [8.78, 5.52, 4.94], [0.62, 11.03, 3.21], [2.57, 0.17, 1.05], [3.3, 7.44, 8.97], [7.43, 1.59, 8.58], [7.31, 10.0, 1.88], [1.18, 4.32, 0.81], [10.93, 6.92, 0.1], [10.75, 9.17, 7.5], [1.28, 5.39, 9.27]]}}, "density": {"method": "The volume that VASP's r²SCAN+rVV10 gave after the learned potential's quench.", "known_error": "It was 4% from the measured density (root mean square) in 45 oxide glasses and dense films.", "g_per_cm3": 2.17}, "thermal_conductivity": {"method": "Calculated by the harmonic theory of Allen and Feldman, in r²SCAN+rVV10 without spin, by our plane-wave PAW DFT code. That relaxed the cell's atoms again at its volume, to 0.003 eV/Å, and found its force constants by perturbation theory, at 500 eV and Γ. They were interpolated to 4×4×4 wavevectors, with the long-ranged forces of the Born charges. A mode's diffusivity sums its couplings to the others by the heat flux, and we gave that sum's delta function a Gaussian's standard deviation of 1.7 meV, which is four spacings of the lower half of the modes. The modes have Bose–Einstein statistics, and the structure is frozen at every temperature. Anharmonicity, the long free paths of sound waves, any electrons' heat and a film's interfaces are left out.", "known_error": "It usually reads low, and it failed its check on films. For about 55 bulk oxide glasses at room temperature, it gave a median 0.8 of the measured value, and 0.65 to 1.1 for eight in ten. About a quarter of those were measured as diffusivities, which we multiplied by our own heat capacities. For 19 oxide and nitride films the median was 0.8 too, but that range was 0.5 to 1.6, and it predicted the changes between one laboratory's films no better than assuming none. In–Zn and In–Ga–Zn oxides read 0.45 to 0.75, and no oxide of Hf or Zr could be checked. Other temperatures are nearly unchecked, and the cold values can be much lower still, as Si₃N₄'s was at 100 K.", "cautions": ["Some of these results are doubtful; see the notes after them."], "at_300_k_w_per_m_k": 0.705, "along_x_y_and_z_at_300_k_w_per_m_k": [0.636, 0.619, 0.861], "by_temperature_w_per_m_k": {"100 K": 0.355, "150 K": 0.484, "200 K": 0.579, "250 K": 0.65, "300 K": 0.705, "400 K": 0.784, "500 K": 0.837, "600 K": 0.873}, "notes_on_the_results": {"cautions": ["In this cell, some interpolated modes away from Γ are imaginary, and are left out."]}}, "dielectric_response": {"method": "Perturbation theory in r²SCAN+rVV10 by our DFT code, on a shifted 2×2×2 mesh, with the ions' part from the harmonic modes at Γ. One soft mode can dominate that part in a cell.", "known_error": "These weren't themselves checked against measurements. In 356 oxide cells both constants were a median 2% above those of a method in VASP, whose static constant erred by about 25% against measured oxides. That one was 1.6 to 1.8 times too high for five of nine films with much La or Zr, and only 0.4 to 0.6 of the four highest measured constants, those of Nb₂O₅, SrTa₂O₆, LaLuO₃ and a bismuth borate.", "electronic_dielectric_constant": 2.18, "static_dielectric_constant": 4.02, "mean_born_charges_e": {"B": 2.3, "O": -1.54, "P": 3.25, "Si": 3.28}}, "run_times": ["r²SCAN+rVV10 relaxation, perturbation theory with a field and Allen–Feldman sums in our DFT code (96 atoms): 397 s on 16 vCPUs (AMD EPYC)."]}